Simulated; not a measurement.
{"case": "O in place of As at the interface of Al₀.₅Ga₀.₅As on GaAs(001)", "method": "The results below are calculated by density functional theory, and not measured. Each follows the name of its functional. The learned potential PET-MAD relaxed 72 starting structures. From its lowest, undistorted sites, forms found in other regions and displacements of the best, r²SCAN in our DFT code (PAW, 500 eV, Gaussian smearing of 0.1 eV) relaxed 26 to 0.02 eV/Å on a shifted 3×3 k-mesh, and gave the listed sites' values on 7×7. The cell keeps the clean superlattice's size. HSE06, also in our DFT code, ran on the whole cell at r²SCAN's structures. Its value is its difference from r²SCAN on 2×2, added to r²SCAN's. Taking that on 2×2 with another shift instead moves the energies and shifts that are given by up to 0.01 eV. Band edges are the bulk crystal's in the same functional, placed in the cell by the potential at its atoms. For the lower density, only each region's lowest site, and any undistorted rival of a distorted one, were relaxed again by r²SCAN in a wider cell, with spin where they had it and values on 4×4. The meshes leave a change of under about 0.03 eV between the densities unresolved. A site has spin only where a moment is given. Nothing has spin–orbit coupling.", "check_against_measurements": "Eight partition energies, of B, P and As between Si or Ge and SiGe and of Be and Zn at junctions on GaAs and InP, were compared with values worked out from measured concentrations, after scaling to the measured alloy where that differed. r²SCAN had the preferred side right in all eight and missed them by 0.05 eV (root mean square), and HSE06 by 0.07 eV, against 0.12 eV for guessing no preference. Arsenic was tested only against Ge, and the values on Si are means over two ordered alloys, of which that with 25% Ge gave P no preference. No measurement tested the segregation energies to the interface itself, the shifts, the offsets, any interstitial, any other dopant or host, or any other sort of junction.", "numerical_checks": "In 13 cases at such junctions, r²SCAN single points in VASP came within 0.02 eV of our DFT code's for one segregation energy each and any shift, and a finer k-mesh moved those by up to 0.02 eV. A longer search found no lower site for that energy. In eight more, with Li, Na, Cu, Br, Tl, Pb, Sc and Cd, r²SCAN in VASP came within 0.03 eV.", "limits": "This is one ordered interface at 0 K, with one dopant atom in each cell. It has no steps, dislocations, vacancies, clusters or second phases, which can dominate a real sample, and nothing tests whether so much of the dopant would dissolve.", "interface": "Calculated figures here are r²SCAN's, unless another method is named. The cell is a coherent (001) superlattice of 28 Å of GaAs and 28 Å of Al₀.₅Ga₀.₅As, in the zinc-blende structure, at r²SCAN's lattice constant of GaAs (a = 5.667 Å). The Al₀.₅Ga₀.₅As is compressed by 0.1% in the plane. The Al₀.₅Ga₀.₅As is an ordered stand-in for the random alloy, in which every As has two Al and two Ga neighbours. Its cations have the CuAu order, along an axis in the interface's plane. The two crystals share a plane of As at each interface, which is counted with the crystal below it. The atoms and the period were relaxed in r²SCAN from the ideal lattice's sites. No intermixed or stepped interface was tried, and there are no dislocations.", "definitions": "The segregation energy is that of the cell with O on the lowest site found at the interface, less that with it on the lowest found in one side's interior, both in place of As. It is negative where the dopant prefers the interface, which reaches from about 3.5 Å under the boundary to 3.6 Å over it. The boundary is the height at which GaAs, below, meets Al₀.₅Ga₀.₅As. The energies in sites count from that lowest site at the interface. Every cell is neutral and has one dopant, so in an interior too the dopants form a sheet. Its carriers can pass to the other side, 1 to 2 nm away, so that reference isn't a bulk crystal's at a set Fermi level. The shift is the rise that the dopant gives to the bands of Al₀.₅Ga₀.₅As against those of GaAs, from the electrostatic potential at each side's deep atoms, followed along its slope to the boundary. Only one of the cell's two interfaces is doped. An offset is the edge of Al₀.₅Ga₀.₅As less that of GaAs. It wasn't tried in place of Ga or Al or as an interstitial, where it may lie lower.", "dopant_density_in_1e14_per_cm2": 1.56, "segregation_energy_eV": {"from the interior of GaAs": {"r2SCAN": -1.1, "HSE06": -1.07}, "from the interior of Al₀.₅Ga₀.₅As": {"r2SCAN": -0.01, "HSE06": -0.01}}, "band_offset_shift_eV": {"r2SCAN": null, "HSE06": null}, "lowest_site_at_the_interface": {"relaxed_in": "r2SCAN", "place": "the second atomic layer of Al₀.₅Ga₀.₅As", "sort": "in place of As", "height_over_the_boundary_A": 2.8, "neighbours": "2 Al at 1.76 Å", "replaces_atom": 85, "moved_off_that_site_A": 0.7}, "partition_energy_eV": {"inside Al₀.₅Ga₀.₅As less inside GaAs": {"r2SCAN": -1.09, "HSE06": -1.06}}, "band_offsets_eV": {"r2SCAN": {"clean": {"valence": -0.25, "conduction": 0.26}}, "HSE06": {"clean": {"valence": -0.25, "conduction": 0.24}}}, "at_a_lower_density_in_r2SCAN": {"dopant_density_in_1e14_per_cm2": 0.78, "segregation_energy_eV": {"from the interior of GaAs": -1.05, "from the interior of Al₀.₅Ga₀.₅As": -0.01}, "band_offset_shift_eV": null, "neighbours_at_the_interface": "2 Al at 1.76 Å"}, "sites": [{"relaxed_in": "r2SCAN", "place": "the interior of GaAs", "sort": "in place of As", "height_over_the_boundary_A": -14.4, "neighbours": "3 Ga at 1.99 to 2.04 Å", "replaces_atom": 37, "counts_as_the_interface": false, "energy_eV": {"r2SCAN": 1.1}}, {"relaxed_in": "r2SCAN", "place": "the interior of GaAs", "sort": "in place of As", "height_over_the_boundary_A": -14.0, "neighbours": "3 Ga at 1.99 to 2.04 Å", "replaces_atom": 37, "counts_as_the_interface": false, "energy_eV": {"r2SCAN": 1.1, "HSE06": 1.07}}, {"relaxed_in": "r2SCAN", "place": "the seventh atomic layer of GaAs", "sort": "in place of As", "height_over_the_boundary_A": -8.7, "neighbours": "3 Ga at 1.99 to 2.04 Å", "replaces_atom": 53, "counts_as_the_interface": false, "energy_eV": {"r2SCAN": 1.1}}, {"relaxed_in": "r2SCAN", "place": "the third atomic layer of GaAs", "sort": "in place of As", "height_over_the_boundary_A": -3.0, "neighbours": "3 Ga at 1.99 to 2.04 Å", "replaces_atom": 69, "counts_as_the_interface": true, "energy_eV": {"r2SCAN": 1.12}, "band_offset_shift_eV": {"r2SCAN": null}}, {"relaxed_in": "r2SCAN", "place": "the first atomic layer of GaAs", "sort": "in place of As", "height_over_the_boundary_A": -0.2, "neighbours": "1 Al at 1.81 Å and 2 Ga at 2.07 Å", "replaces_atom": 77, "moved_off_that_site_A": 0.5, "counts_as_the_interface": true, "energy_eV": {"r2SCAN": 0.58}, "band_offset_shift_eV": {"r2SCAN": null}}, {"relaxed_in": "r2SCAN", "place": "the first atomic layer of GaAs", "sort": "in place of As", "height_over_the_boundary_A": 0.3, "neighbours": "1 Al at 1.84 Å and 2 Ga at 2.02 to 2.13 Å", "replaces_atom": 77, "moved_off_that_site_A": 0.5, "counts_as_the_interface": true, "energy_eV": {"r2SCAN": 0.63}, "band_offset_shift_eV": {"r2SCAN": null}}, {"relaxed_in": "r2SCAN", "place": "the second atomic layer of Al₀.₅Ga₀.₅As", "sort": "in place of As", "height_over_the_boundary_A": 2.8, "neighbours": "2 Al at 1.76 Å", "replaces_atom": 85, "moved_off_that_site_A": 0.7, "counts_as_the_interface": true, "energy_eV": {"r2SCAN": 0.0, "HSE06": 0.0}, "band_offset_shift_eV": {"r2SCAN": null, "HSE06": null}}, {"relaxed_in": "r2SCAN", "place": "the interior of Al₀.₅Ga₀.₅As", "sort": "in place of As", "height_over_the_boundary_A": 14.2, "neighbours": "2 Al at 1.75 Å", "replaces_atom": 117, "moved_off_that_site_A": 0.7, "counts_as_the_interface": false, "energy_eV": {"r2SCAN": 0.01, "HSE06": 0.01}}], "change_in_an_electrons_potential_energy": {"about": "In r²SCAN, with the dopant on that lowest site: the median over the other atoms in slices of 4 Å, against the deep atoms of GaAs.", "height_over_the_boundary_A": [-26, -22, -18, -14, -10, -6, -1, 2, 6, 10, 14, 18, 22, 26, 28], "eV": [0.0, 0.0, 0.0, 0.0, 0.0, -0.01, -0.01, -0.01, 0.0, 0.0, 0.0, 0.0, 0.0, 0.0, 0.0]}, "why_null": ["For r²SCAN's shift, HSE06's shift, the lower density's shift and a shift in sites: the doped cell has a partly filled band or bent bands, so that the shift depends on where it's read."], "structures": {"about": "Cartesian positions in Å, both relaxed in r²SCAN. The doped one has the lowest site at the interface, and began from PET-MAD's relaxed structure. Atoms count from 1.", "cell": [[8.0147, 0.0, 0.0], [0.0, 8.0147, 0.0], [0.0, 0.0, 56.7324]], "boundary_z": 27.62, "clean": ["Ga 0.001 0.000 0.704", "Ga 4.008 4.008 0.704", "Ga 4.007 0.001 0.701", "Ga 0.001 4.008 0.701", "As 2.005 0.001 2.119", "As 6.013 4.009 2.119", "As 6.011 -0.002 2.119", "As 2.004 4.005 2.119", "Ga 2.004 2.003 3.536", "Ga 6.013 6.011 3.536", "Ga 2.005 6.011 3.534", "Ga 6.011 2.003 3.533", "As 4.008 2.004 4.951", "As 0.002 6.010 4.951", "As 4.009 6.010 4.951", "As 0.000 2.002 4.951", "Ga 0.001 -0.001 6.368", "Ga 4.008 4.007 6.368", "Ga 4.008 0.000 6.367", "Ga 0.001 4.006 6.367", "As 2.005 0.000 7.784", "As 6.012 4.008 7.785", "As 6.012 0.000 7.784", "As 2.005 4.006 7.784", "Ga 2.004 2.003 9.201", "Ga 6.012 6.011 9.202", "Ga 2.005 6.011 9.200", "Ga 6.010 2.004 9.200", "As 4.008 2.005 10.618", "As 0.001 6.011 10.617", "As 4.008 6.012 10.618", "As -0.001 2.004 10.617", "Ga -0.001 0.000 12.034", "Ga 4.007 4.008 12.035", "Ga 4.006 0.001 12.034", "Ga 0.000 4.008 12.034", "As 2.003 0.002 13.451", "As 6.010 4.010 13.451", "As 6.010 0.003 13.450", "As 2.003 4.009 13.451", "Ga 2.001 2.006 14.867", "Ga 6.009 6.014 14.867", "Ga 2.002 6.013 14.868", "Ga 6.008 2.006 14.867", "As 4.005 2.007 16.284", "As -0.002 6.013 16.284", "As 4.006 6.014 16.284", "As -0.003 2.006 16.284", "Ga -0.002 0.002 17.700", "Ga 4.005 4.010 17.701", "Ga 4.004 0.003 17.701", "Ga -0.003 4.010 17.700", "As 2.000 0.003 19.118", "As 6.008 4.011 19.118", "As 6.008 0.004 19.117", "As 2.000 4.010 19.117", "Ga 2.001 2.007 20.535", "Ga 6.008 6.015 20.534", "Ga 2.001 6.014 20.534", "Ga 6.008 2.007 20.534", "As 4.004 2.006 21.951", "As -0.003 6.013 21.950", "As 4.004 6.014 21.951", "As -0.003 2.007 21.951", "Ga -0.002 0.002 23.366", "Ga 4.005 4.010 23.366", "Ga 4.005 0.002 23.368", "Ga -0.003 4.010 23.368", "As 2.000 0.000 24.783", "As 6.007 4.008 24.783", "As 6.011 0.001 24.783", "As 2.003 4.008 24.783", "Ga 2.004 2.004 26.198", "Ga 6.011 6.012 26.198", "Ga 2.004 6.011 26.201", "Ga 6.012 2.004 26.201", "As 4.006 2.003 27.619", "As -0.002 6.011 27.619", "As 4.009 6.009 27.619", "As 0.003 2.003 27.619", "Al 0.002 -0.001 29.036", "Al 4.009 4.006 29.037", "Ga 4.009 -0.001 29.037", "Ga 0.001 4.007 29.036", "As 2.002 -0.002 30.456", "As 6.010 4.006 30.456", "As 6.015 -0.003 30.457", "As 2.007 4.004 30.457", "Al 2.006 2.000 31.876", "Al 6.012 6.009 31.876", "Ga 2.005 6.008 31.878", "Ga 6.013 2.002 31.878", "As 4.007 2.003 33.297", "As -0.002 6.010 33.297", "As 4.012 6.006 33.297", "As 0.006 1.998 33.297", "Al 0.002 -0.003 34.717", "Al 4.009 4.004 34.717", "Ga 4.010 -0.003 34.718", "Ga 0.001 4.005 34.717", "As 2.003 -0.001 36.137", "As 6.010 4.007 36.137", "As 6.016 -0.005 36.137", "As 2.008 4.002 36.137", "Al 2.005 2.001 37.557", "Al 6.012 6.008 37.557", "Ga 2.005 6.008 37.557", "Ga 6.012 2.001 37.558", "As 4.006 2.004 38.977", "As -0.002 6.011 38.977", "As 4.011 6.006 38.978", "As 0.004 1.999 38.977", "Al 0.000 -0.002 40.397", "Al 4.007 4.005 40.398", "Ga 4.007 -0.002 40.398", "Ga 0.000 4.005 40.397", "As 2.001 0.001 41.818", "As 6.008 4.009 41.818", "As 6.013 -0.004 41.818", "As 2.006 4.003 41.817", "Al 2.002 2.002 43.238", "Al 6.010 6.010 43.238", "Ga 2.002 6.010 43.238", "Ga 6.010 2.003 43.238", "As 4.003 2.006 44.658", "As -0.004 6.013 44.658", "As 4.008 6.008 44.658", "As 0.001 2.001 44.658", "Al -0.003 0.000 46.078", "Al 4.004 4.007 46.078", "Ga 4.004 0.000 46.078", "Ga -0.003 4.007 46.078", "As 1.998 0.004 47.498", "As 6.005 4.011 47.498", "As 6.011 -0.001 47.498", "As 2.003 4.006 47.498", "Al 2.001 2.005 48.918", "Al 6.008 6.012 48.918", "Ga 2.001 6.012 48.918", "Ga 6.008 2.005 48.918", "As 4.002 2.008 50.338", "As -0.005 6.015 50.338", "As 4.007 6.010 50.338", "As 0.000 2.002 50.338", "Al -0.002 0.001 51.759", "Al 4.005 4.009 51.759", "Ga 4.006 0.002 51.757", "Ga -0.002 4.008 51.757", "As 2.001 0.003 53.178", "As 6.008 4.012 53.178", "As 6.010 0.000 53.179", "As 2.003 4.006 53.179", "Al 2.003 2.005 54.598", "Al 6.010 6.013 54.598", "Ga 2.003 6.012 54.599", "Ga 6.010 2.006 54.599", "As 4.005 2.007 56.016", "As -0.002 6.013 56.016", "As 4.008 6.010 56.016", "As 0.000 2.003 56.016"], "doped": ["Ga 0.001 -0.006 0.700", "Ga 4.009 4.001 0.700", "Ga 4.009 -0.006 0.697", "Ga 0.001 4.001 0.697", "As 2.007 0.000 2.119", "As 6.014 4.007 2.119", "As 6.013 -0.003 2.119", "As 2.006 4.004 2.119", "Ga 2.011 2.003 3.539", "Ga 6.018 6.011 3.540", "Ga 2.011 6.011 3.537", "Ga 6.018 2.003 3.537", "As 4.016 2.008 4.959", "As 0.009 6.015 4.959", "As 4.016 6.015 4.959", "As 0.008 2.008 4.959", "Ga 0.013 0.006 6.379", "Ga 4.020 4.013 6.379", "Ga 4.020 0.005 6.379", "Ga 0.013 4.013 6.379", "As 2.018 0.010 7.799", "As 6.026 4.017 7.799", "As 6.025 0.010 7.799", "As 2.018 4.017 7.799", "Ga 2.023 2.015 9.220", "Ga 6.030 6.022 9.219", "Ga 2.023 6.022 9.219", "Ga 6.030 2.015 9.219", "As 4.028 2.020 10.640", "As 0.020 6.026 10.639", "As 4.028 6.026 10.640", "As 0.020 2.019 10.640", "Ga 0.025 0.017 12.059", "Ga 4.033 4.025 12.061", "Ga 4.032 0.017 12.060", "Ga 0.025 4.024 12.060", "As 2.029 0.021 13.480", "As 6.038 4.029 13.481", "As 6.038 0.021 13.480", "As 2.029 4.029 13.481", "Ga 2.034 2.026 14.899", "Ga 6.043 6.034 14.902", "Ga 2.034 6.034 14.901", "Ga 6.042 2.026 14.900", "As 4.039 2.030 16.319", "As 0.033 6.039 16.324", "As 4.039 6.038 16.320", "As 0.033 2.030 16.321", "Ga 0.038 0.030 17.746", "Ga 4.042 4.034 17.738", "Ga 4.043 0.029 17.740", "Ga 0.037 4.034 17.741", "As 2.045 0.035 19.167", "As 6.046 4.037 19.158", "As 6.046 0.033 19.162", "As 2.042 4.038 19.161", "Ga 2.051 2.041 20.591", "Ga 6.050 6.042 20.576", "Ga 2.047 6.042 20.580", "Ga 6.049 2.039 20.582", "As 4.057 2.053 22.018", "As 0.039 6.043 21.992", "As 4.052 6.045 22.002", "As 0.040 2.041 21.999", "Ga 0.039 0.032 23.407", "Ga 4.071 4.060 23.449", "Ga 4.052 0.034 23.417", "Ga 0.040 4.045 23.419", "As 2.041 0.032 24.821", "As 6.080 4.072 24.882", "As 6.057 0.037 24.835", "As 2.043 4.050 24.839", "Ga 2.015 2.033 26.234", "Ga 6.118 6.099 26.317", "Ga 2.023 6.056 26.254", "Ga 6.070 2.027 26.257", "As 4.025 2.028 27.643", "As 0.103 6.173 27.780", "As 4.039 6.019 27.657", "As 0.045 2.021 27.685", "Al 0.253 0.162 29.311", "Al 4.033 4.015 29.073", "Ga 4.147 0.015 29.013", "Ga 0.027 4.065 29.023", "O 1.540 0.472 30.464", "As 6.036 3.983 30.461", "As 6.081 -0.003 30.479", "As 2.010 3.940 30.443", "Al 1.844 1.760 31.617", "Al 6.009 5.986 31.849", "Ga 1.994 5.879 31.905", "Ga 5.954 1.979 31.902", "As 3.845 1.907 33.149", "As -0.020 5.993 33.280", "As 4.009 5.983 33.269", "As -0.015 1.960 33.242", "Al -0.029 -0.013 34.689", "Al 3.922 3.908 34.606", "Ga 3.965 -0.016 34.674", "Ga -0.024 3.950 34.671", "As 1.970 -0.035 36.107", "As 5.940 3.941 36.045", "As 5.973 -0.040 36.089", "As 1.972 3.962 36.092", "Al 1.973 1.966 37.522", "Al 5.958 5.949 37.481", "Ga 1.970 5.968 37.516", "Ga 5.972 1.965 37.513", "As 3.973 1.967 38.943", "As -0.052 5.965 38.915", "As 3.978 5.965 38.933", "As -0.034 1.963 38.934", "Al -0.038 -0.046 40.345", "Al 3.977 3.969 40.361", "Ga 3.976 -0.042 40.357", "Ga -0.035 3.970 40.354", "As 1.964 -0.038 41.772", "As 5.979 3.975 41.782", "As 5.983 -0.040 41.778", "As 1.973 3.971 41.778", "Al 1.973 1.966 43.196", "Al 5.984 5.977 43.204", "Ga 1.975 5.976 43.202", "Ga 5.985 1.968 43.201", "As 3.977 1.974 44.621", "As -0.028 5.983 44.627", "As 3.983 5.978 44.625", "As -0.023 1.970 44.624", "Al -0.022 -0.029 46.049", "Al 3.984 3.977 46.046", "Ga 3.985 -0.029 46.047", "Ga -0.022 3.977 46.048", "As 1.981 -0.022 47.472", "As 5.987 3.984 47.470", "As 5.992 -0.027 47.471", "As 1.985 3.979 47.471", "Al 1.987 1.980 48.895", "Al 5.994 5.987 48.893", "Ga 1.987 5.987 48.894", "Ga 5.994 1.980 48.894", "As 3.990 1.988 50.318", "As -0.018 5.995 50.317", "As 3.995 5.988 50.317", "As -0.013 1.981 50.317", "Al -0.011 -0.018 51.741", "Al 3.997 3.989 51.742", "Ga 3.997 -0.018 51.739", "Ga -0.011 3.990 51.739", "As 1.993 -0.011 53.164", "As 6.001 3.996 53.164", "As 6.003 -0.016 53.164", "As 1.995 3.992 53.164", "Al 1.999 1.992 54.587", "Al 6.007 5.999 54.587", "Ga 1.999 5.999 54.588", "Ga 6.006 1.992 54.588", "As 4.003 1.998 56.008", "As -0.004 6.005 56.009", "As 4.005 6.002 56.008", "As -0.002 1.995 56.008"]}, "run_times": ["r²SCAN relaxation in our DFT code, 27 runs (160 atoms): 239 to 856 s each on 16 vCPUs (AMD EPYC).", "search of the dopant's sites with the learned potential PET-MAD (160 atoms): 261 s on 16 vCPUs (AMD EPYC).", "r²SCAN single point in our DFT code, 17 runs (160 atoms): 278 to 539 s each on 32 vCPUs (AMD EPYC).", "HSE06 single point in our DFT code, 8 runs (160 atoms): 158 to 202 s each on 32 vCPUs (AMD EPYC).", "r²SCAN single point in our DFT code, 8 runs (160 atoms): 83 to 137 s each on 16 vCPUs (AMD EPYC).", "r²SCAN relaxation in our DFT code, 5 runs (320 atoms): 195 to 468 s each on 32 vCPUs (AMD EPYC).", "r²SCAN single point in our DFT code, 5 runs (320 atoms): 318 to 809 s each on 60 vCPUs (AMD EPYC, Intel Xeon).", "r²SCAN band edges of a bulk crystal in our DFT code, 4 runs (2 to 8 atoms): 2 to 16 s each on 16 vCPUs (AMD EPYC).", "HSE06 band edges of a bulk crystal in our DFT code, 2 runs (2 to 8 atoms): 8 to 33 s each on 16 vCPUs (AMD EPYC)."]}